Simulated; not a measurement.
{"formula": "Mg2TaCo5B2", "space_group": "P4/mbm", "property": "magnetic ground state among collinear orders", "method": {"name": "r²SCAN", "program": "dft", "known_error": "On metals of V to Ni other than oxides and halides in our tests, it told rightly whether a magnet has a net moment or is an antiferromagnet in 82 of 96, made strong magnets' net moments 14% too large on average, and gave moments to 13 of 22 that have no magnetic order. Its competing phases and elements may have used any of our builds. Put on one zero, their energies agreed within 0.13 meV per atom in nine of ten, but about one magnetic run in fifty ended in another state."}, "notes": ["The moments are spins alone, and a site's is that within a sphere whose radius is about 0.4 of its atom's shortest bond.", "A label such as Co1 counts that element's sites, in the structure's order.", "The values with spin–orbit coupling rest on a further run, with no atom moved and the spins started along c. All the others leave it out.", "r²SCAN puts the magnetic metals Cr, Fe and Co too low in energy beside many of their compounds, so one that has been made can seem unstable, most of all where that element is among its competing phases.", "Plain r²SCAN's moments in the antiferromagnetic metals that we tested were about right where the measured ones are large, but 1 to 2 μB too high where those are about 2 μB or less. Plain r²SCAN also gives moments, small or large, to many metals that have no magnetic order."], "caution": "Some of these results are doubtful; see the notes after them.", "values": {"magnetic_order": "antiferromagnetic", "kind_of_order_is_decided_in_this_method": true, "net_moment_μB_per_formula_unit": 0.0, "site_moments_μB": {"Co1": [0.6, -0.6], "Co2": [0.38, -0.38]}, "with_spin_orbit": {"sizes_of_spin_moments_μB": {"Co": {"from": 0.37, "to": 0.63}}}, "without_it_on_the_same_k_points": {"sizes_of_spin_moments_μB": {"Co": {"from": 0.37, "to": 0.63}}}, "list_of_orders": [{"order": "the ground state's order (spins opposed in all of the Co1–Co2 pairs at 2.50 Å and half of the Co2–Co2 pairs at 2.92 Å)", "energy_meV_per_magnetic_atom": -4.1}, {"order": "spins opposed in all of the Co1–Co2 pairs at 2.50 Å and all of the Co2–Co2 pairs at 2.92 Å", "energy_meV_per_magnetic_atom": -3.9}, {"order": "parallel spins (0.3 μB on only 1/5 of the Co)", "energy_meV_per_magnetic_atom": 0}]}, "structure": {"cell": {"a": 8.798, "c": 2.878}, "sites": [["Mg", "4g", 0.1771, 0.6771, 0], ["Ta", "2a", 0, 0, 0], ["Co", "2c", 0, 0.5, 0.5], ["Co", "8j", 0.0692, 0.2245, 0.5], ["B", "4g", 0.3822, 0.8822, 0]], "relaxed_in": "r²SCAN", "starting_structure": "a calculated one from the Alexandria database"}, "ground_state": {"method": "r²SCAN", "program": "dft", "energy_above_hull_meV_per_atom": 109}, "notes_on_the_results": {"notes": ["By their coarse meshes of k-points, the list's energies can be several meV off.", "Spins are opposed in all of the Co1–Co2 pairs at 2.50 Å and in none of the Co2–Co2 pairs at 2.57 Å.", "This is the lowest state found from nine collinear starts. The list's distances and energies, per Co, are from rougher runs with fewer k-points, on the structure relaxed from parallel spins. With the two compared states relaxed and with the full k-points, this state lies 4.9 meV per Co below parallel spins. The list leaves out the state without moments, which lies at +7.2."]}}